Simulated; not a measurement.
{"material": "amorphous Si₀.₈Sm₀.₂O₁.₉ on 4H-SiC", "family": "amorphous insulators on GaN and silicon carbide", "design": {"channel": "4H-SiC", "host": "Si", "guest": "Sm", "share": 0.2, "nitrogen": 0}, "what": "one periodic stack of amorphous Si₀.₈Sm₀.₂O₁.₉ and 4H-SiC(0001), with two interfaces", "formula": "Sm8C120H24O88Si152", "method": "Quenched from the melt with the learned potential PET-MAD, and partly relaxed in r²SCAN (our DFT code) with the channel's inner planes held. The barriers use this stack's line-up, HSE06 edges for the channel, and dielectric-dependent PBE0 edges for the vibrating glass. The channel is two mirrored halves, whose backs are capped with hydrogen and face each other across a gap.", "check_against_measurements": {"summary": "Barriers for holes were compared with 18 photoemission values from three groups, mostly of simple oxides on GaN. A change of insulator within one group's values was 0.63 eV off, against 1.03 eV for predicting no change, but among the metal oxides alone it was hardly better than predicting no change. Barriers for electrons failed the same check (1.6 eV off, no better than no change), and oxynitrides, the interface's own dipole and the other properties are unchecked.", "properties": {"barrier for holes": {"bar": "missed, with an error in a change of 0.63 eV, where 0.5 was allowed and predicting no change gives 1.03", "least_change_taken_as_resolved": "0.65 eV"}}, "failed": {"barrier for electrons": "an error in a change of 1.63 eV, against a bar of 0.50 and 1.60 for predicting no change"}}, "known_limit": "Against 12 measured cases on GaN and SiC, ten of this method's conduction edges were within about 0.8 eV, as often high as low. MgO's was about 3 eV too low, and that of an oxide of Al and Ti 1.5 eV too high. So a change in the barrier for electrons between insulators was no better than predicting none. Where our DFT code holds a lanthanide's 4f shell in the core, it uses pslibrary's PAW files with an added f projector. That projector was set by agreement with VASP, so a repeat in VASP isn't wholly independent.", "caveats": ["The learned potential treated Sm as Y. DFT has Sm with its 4f shell in the core, so the edges leave out any 4f levels.", "By our own rule, a cell is partly crystallised if its cations' strongest Bragg peak is over half a perfect crystal's. Glassy ones have 0.15 to 0.4 of it, and some lie between.", "The hybrid's gaps of these glasses can miss those of real films by about 2 eV either way. Silica's is 9.9 eV against a measured 8.9 (Afanas'ev and Stesmans, 2000), and MgO's barriers on GaN are 2.3 eV for holes and 0.1 for electrons, against a measured 1.2 and 2.8 (Supardan and colleagues, 2019)."], "against_photoemission": "This very pair wasn't compared. In the check's SiO₂ on 4H-SiC, the insulator's conduction edge over the channel's valence edge is 0.13 eV above one group's measured value, and the barrier for holes is 0.88 eV above one group's measured value. This design may miss by another amount.", "quench_ps": 13.8, "partly_crystallised": false, "strongest_bragg_peak_of_the_cations": 0.157, "barriers_ev": {"electrons": 2.947, "holes": 2.108}, "r2scan_gap_at_one_k_point_ev": 2.708, "largest_force_left_ev_angstrom": 0.048, "structure_from_learned_potential": {"lattice_angstrom": [[9.228, 5.328, 0.0], [-9.228, 5.328, 0.0], [0.0, 0.0, 49.497]], "sites_fractional": [["Si", 0.001, 0.5017, 0.5557], ["Si", 0.1656, 0.8351, 0.5543], ["Si", 0.0028, 0.0004, 0.5517], ["Si", 0.1616, 0.3287, 0.5554], ["Si", 0.3321, 0.6577, 0.5525], ["Si", 0.3387, 0.1798, 0.5567], ["Si", 0.5086, 0.5016, 0.552], ["Si", 0.6646, 0.8338, 0.5537], ["Si", 0.4933, 0.9886, 0.5533], ["Si", 0.6732, 0.3215, 0.5559], ["Si", 0.8359, 0.671, 0.5545], ["Si", 0.8339, 0.1599, 0.5505], ["C", 0.1671, 0.667, 0.5421], ["C", 0.333, 0.0047, 0.5433], ["C", 0.1698, 0.1682, 0.5414], ["C", 0.3335, 0.4924, 0.541], ["C", 0.497, 0.827, 0.54], ["C", 0.5083, 0.3317, 0.5421], ["C", 0.6711, 0.6711, 0.5409], ["C", 0.8343, 0.9948, 0.5397], ["C", 0.6634, 0.1572, 0.5404], ["C", 0.8326, 0.4984, 0.5435], ["C", 0.0012, 0.8324, 0.54], ["C", 0.9993, 0.3353, 0.5413], ["Si", 0.1662, 0.6666, 0.5032], ["Si", 0.333, 0.0016, 0.5037], ["Si", 0.1681, 0.1674, 0.5031], ["Si", 0.3329, 0.4981, 0.5029], ["Si", 0.4996, 0.8322, 0.5023], ["Si", 0.5015, 0.3321, 0.5033], ["Si", 0.6678, 0.6681, 0.5027], ["Si", 0.8332, 0.9985, 0.502], ["Si", 0.6654, 0.1652, 0.5025], ["Si", 0.8328, 0.4994, 0.5037], ["Si", 0.0001, 0.833, 0.5024], ["Si", 0.0005, 0.3347, 0.503], ["C", 0.1667, 0.5, 0.4902], ["C", 0.3333, 0.8333, 0.4902], ["C", 0.1667, 1.0, 0.4902], ["C", 0.3333, 0.3333, 0.4902], ["C", 0.5, 0.6667, 0.4902], ["C", 0.5, 0.1667, 0.4902], ["C", 0.6667, 0.5, 0.4902], ["C", 0.8333, 0.8333, 0.4902], ["C", 0.6667, 1.0, 0.4902], ["C", 0.8333, 0.3333, 0.4902], ["C", 0.0, 0.6667, 0.4902], ["C", 0.0, 0.1667, 0.4902], ["Si", 0.1667, 0.5, 0.4519], ["Si", 0.3333, 0.8333, 0.4519], ["Si", 0.1667, 1.0, 0.4519], ["Si", 0.3333, 0.3333, 0.4519], ["Si", 0.5, 0.6667, 0.4519], ["Si", 0.5, 0.1667, 0.4519], ["Si", 0.6667, 0.5, 0.4519], ["Si", 0.8333, 0.8333, 0.4519], ["Si", 0.6667, 1.0, 0.4519], ["Si", 0.8333, 0.3333, 0.4519], ["Si", 0.0, 0.6667, 0.4519], ["Si", 0.0, 0.1667, 0.4519], ["C", 0.1667, 0.6667, 0.4392], ["C", 0.3333, 0.0, 0.4392], ["C", 0.1667, 0.1667, 0.4392], ["C", 0.3333, 0.5, 0.4392], ["C", 0.5, 0.8333, 0.4392], ["C", 0.5, 0.3333, 0.4392], ["C", 0.6667, 0.6667, 0.4392], ["C", 0.8333, 0.0, 0.4392], ["C", 0.6667, 0.1667, 0.4392], ["C", 0.8333, 0.5, 0.4392], ["C", 0.0, 0.8333, 0.4392], ["C", 0.0, 0.3333, 0.4392], ["Si", 0.1667, 0.6667, 0.401], ["Si", 0.3333, 0.0, 0.401], ["Si", 0.1667, 0.1667, 0.401], ["Si", 0.3333, 0.5, 0.401], ["Si", 0.5, 0.8333, 0.401], ["Si", 0.5, 0.3333, 0.401], ["Si", 0.6667, 0.6667, 0.401], ["Si", 0.8333, 0.0, 0.401], ["Si", 0.6667, 0.1667, 0.401], ["Si", 0.8333, 0.5, 0.401], ["Si", 0.0, 0.8333, 0.401], ["Si", 0.0, 0.3333, 0.401], ["C", 1.0, 0.5, 0.3884], ["C", 0.1667, 0.8333, 0.3884], ["C", 0.0, 0.0, 0.3884], ["C", 0.1667, 0.3333, 0.3884], ["C", 0.3333, 0.6667, 0.3884], ["C", 0.3333, 0.1667, 0.3884], ["C", 0.5, 0.5, 0.3884], ["C", 0.6667, 0.8333, 0.3884], ["C", 0.5, 1.0, 0.3884], ["C", 0.6667, 0.3333, 0.3884], ["C", 0.8333, 0.6667, 0.3884], ["C", 0.8333, 0.1667, 0.3884], ["Si", 1.0, 0.5, 0.3502], ["Si", 0.1667, 0.8333, 0.3502], ["Si", 0.0, 0.0, 0.3502], ["Si", 0.1667, 0.3333, 0.3502], ["Si", 0.3333, 0.6667, 0.3502], ["Si", 0.3333, 0.1667, 0.3502], ["Si", 0.5, 0.5, 0.3502], ["Si", 0.6667, 0.8333, 0.3502], ["Si", 0.5, 1.0, 0.3502], ["Si", 0.6667, 0.3333, 0.3502], ["Si", 0.8333, 0.6667, 0.3502], ["Si", 0.8333, 0.1667, 0.3502], ["C", 0.1667, 0.6667, 0.3374], ["C", 0.3333, 0.0, 0.3374], ["C", 0.1667, 0.1667, 0.3374], ["C", 0.3333, 0.5, 0.3374], ["C", 0.5, 0.8333, 0.3374], ["C", 0.5, 0.3333, 0.3374], ["C", 0.6667, 0.6667, 0.3374], ["C", 0.8333, 0.0, 0.3374], ["C", 0.6667, 0.1667, 0.3374], ["C", 0.8333, 0.5, 0.3374], ["C", 0.0, 0.8333, 0.3374], ["C", 0.0, 0.3333, 0.3374], ["H", 0.1667, 0.6667, 0.3158], ["H", 0.3333, 0.0, 0.3158], ["H", 0.1667, 0.1667, 0.3158], ["H", 0.3333, 0.5, 0.3158], ["H", 0.5, 0.8333, 0.3158], ["H", 0.5, 0.3333, 0.3158], ["H", 0.6667, 0.6667, 0.3158], ["H", 0.8333, 0.0, 0.3158], ["H", 0.6667, 0.1667, 0.3158], ["H", 0.8333, 0.5, 0.3158], ["H", 0.0, 0.8333, 0.3158], ["H", 0.0, 0.3333, 0.3158], ["Si", 0.0013, 0.5111, 0.9986], ["Si", 0.1668, 0.8455, 0.9994], ["Si", 0.0008, 0.0026, 0.9989], ["Si", 0.173, 0.3464, 0.9991], ["Si", 0.3334, 0.6741, 0.0011], ["Si", 0.3385, 0.1777, 0.0027], ["Si", 0.5006, 0.512, 0.0006], ["Si", 0.6679, 0.8524, 0.9975], ["Si", 0.5029, 0.0132, 0.0018], ["Si", 0.6696, 0.3454, 0.0014], ["Si", 0.8296, 0.6738, 0.0004], ["Si", 0.8391, 0.1793, 0.0006], ["C", 0.168, 0.6774, 0.0119], ["C", 0.3357, 0.008, 0.0134], ["C", 0.1673, 0.1739, 0.0113], ["C", 0.3343, 0.5082, 0.0141], ["C", 0.5012, 0.8445, 0.0119], ["C", 0.5038, 0.3459, 0.0138], ["C", 0.6652, 0.6813, 0.0118], ["C", 0.8366, 0.0091, 0.0116], ["C", 0.6699, 0.1764, 0.0133], ["C", 0.8344, 0.5078, 0.0131], ["C", 0.9998, 0.8389, 0.0131], ["C", 0.0049, 0.3438, 0.0117], ["Si", 0.1663, 0.6683, 0.0505], ["Si", 0.3336, 0.0004, 0.0514], ["Si", 0.1661, 0.1679, 0.0505], ["Si", 0.3332, 0.5009, 0.0514], ["Si", 0.5005, 0.835, 0.0508], ["Si", 0.501, 0.3361, 0.0515], ["Si", 0.6663, 0.6701, 0.0504], ["Si", 0.8339, 0.0007, 0.0504], ["Si", 0.6672, 0.1683, 0.0514], ["Si", 0.8337, 0.5012, 0.0509], ["Si", 1.0, 0.834, 0.0508], ["Si", 0.0012, 0.3354, 0.0504], ["C", 0.1667, 0.5, 0.0635], ["C", 0.3333, 0.8333, 0.0635], ["C", 0.1667, 1.0, 0.0635], ["C", 0.3333, 0.3333, 0.0635], ["C", 0.5, 0.6667, 0.0635], ["C", 0.5, 0.1667, 0.0635], ["C", 0.6667, 0.5, 0.0635], ["C", 0.8333, 0.8333, 0.0635], ["C", 0.6667, 1.0, 0.0635], ["C", 0.8333, 0.3333, 0.0635], ["C", 0.0, 0.6667, 0.0635], ["C", 0.0, 0.1667, 0.0635], ["Si", 0.1667, 0.5, 0.1017], ["Si", 0.3333, 0.8333, 0.1017], ["Si", 0.1667, 1.0, 0.1017], ["Si", 0.3333, 0.3333, 0.1017], ["Si", 0.5, 0.6667, 0.1017], ["Si", 0.5, 0.1667, 0.1017], ["Si", 0.6667, 0.5, 0.1017], ["Si", 0.8333, 0.8333, 0.1017], ["Si", 0.6667, 1.0, 0.1017], ["Si", 0.8333, 0.3333, 0.1017], ["Si", 0.0, 0.6667, 0.1017], ["Si", 0.0, 0.1667, 0.1017], ["C", 0.1667, 0.6667, 0.1145], ["C", 0.3333, 0.0, 0.1145], ["C", 0.1667, 0.1667, 0.1145], ["C", 0.3333, 0.5, 0.1145], ["C", 0.5, 0.8333, 0.1145], ["C", 0.5, 0.3333, 0.1145], ["C", 0.6667, 0.6667, 0.1145], ["C", 0.8333, 0.0, 0.1145], ["C", 0.6667, 0.1667, 0.1145], ["C", 0.8333, 0.5, 0.1145], ["C", 0.0, 0.8333, 0.1145], ["C", 0.0, 0.3333, 0.1145], ["Si", 0.1667, 0.6667, 0.1526], ["Si", 0.3333, 0.0, 0.1526], ["Si", 0.1667, 0.1667, 0.1526], ["Si", 0.3333, 0.5, 0.1526], ["Si", 0.5, 0.8333, 0.1526], ["Si", 0.5, 0.3333, 0.1526], ["Si", 0.6667, 0.6667, 0.1526], ["Si", 0.8333, 0.0, 0.1526], ["Si", 0.6667, 0.1667, 0.1526], ["Si", 0.8333, 0.5, 0.1526], ["Si", 0.0, 0.8333, 0.1526], ["Si", 0.0, 0.3333, 0.1526], ["C", 1.0, 0.5, 0.1652], ["C", 0.1667, 0.8333, 0.1652], ["C", 0.0, 0.0, 0.1652], ["C", 0.1667, 0.3333, 0.1652], ["C", 0.3333, 0.6667, 0.1652], ["C", 0.3333, 0.1667, 0.1652], ["C", 0.5, 0.5, 0.1652], ["C", 0.6667, 0.8333, 0.1652], ["C", 0.5, 1.0, 0.1652], ["C", 0.6667, 0.3333, 0.1652], ["C", 0.8333, 0.6667, 0.1652], ["C", 0.8333, 0.1667, 0.1652], ["Si", 1.0, 0.5, 0.2035], ["Si", 0.1667, 0.8333, 0.2035], ["Si", 0.0, 0.0, 0.2035], ["Si", 0.1667, 0.3333, 0.2035], ["Si", 0.3333, 0.6667, 0.2035], ["Si", 0.3333, 0.1667, 0.2035], ["Si", 0.5, 0.5, 0.2035], ["Si", 0.6667, 0.8333, 0.2035], ["Si", 0.5, 1.0, 0.2035], ["Si", 0.6667, 0.3333, 0.2035], ["Si", 0.8333, 0.6667, 0.2035], ["Si", 0.8333, 0.1667, 0.2035], ["C", 0.1667, 0.6667, 0.2162], ["C", 0.3333, 0.0, 0.2162], ["C", 0.1667, 0.1667, 0.2162], ["C", 0.3333, 0.5, 0.2162], ["C", 0.5, 0.8333, 0.2162], ["C", 0.5, 0.3333, 0.2162], ["C", 0.6667, 0.6667, 0.2162], ["C", 0.8333, 0.0, 0.2162], ["C", 0.6667, 0.1667, 0.2162], ["C", 0.8333, 0.5, 0.2162], ["C", 0.0, 0.8333, 0.2162], ["C", 0.0, 0.3333, 0.2162], ["H", 0.1667, 0.6667, 0.2378], ["H", 0.3333, 0.0, 0.2378], ["H", 0.1667, 0.1667, 0.2378], ["H", 0.3333, 0.5, 0.2378], ["H", 0.5, 0.8333, 0.2378], ["H", 0.5, 0.3333, 0.2378], ["H", 0.6667, 0.6667, 0.2378], ["H", 0.8333, 0.0, 0.2378], ["H", 0.6667, 0.1667, 0.2378], ["H", 0.8333, 0.5, 0.2378], ["H", 0.0, 0.8333, 0.2378], ["H", 0.0, 0.3333, 0.2378], ["Si", 0.7203, 0.7959, 0.75], ["O", 0.0508, 0.7575, 0.7182], ["Si", 0.2603, 0.0704, 0.85], ["O", 0.8708, 0.2702, 0.8781], ["O", 0.6538, 0.0463, 0.6229], ["O", 0.4578, 0.755, 0.6263], ["Si", 0.7573, 0.1913, 0.605], ["Si", 0.6286, 0.7091, 0.8539], ["O", 0.5716, 0.7864, 0.7414], ["O", 0.4714, 0.2012, 0.9236], ["O", 0.3829, 0.8423, 0.8033], ["O", 0.9064, 0.2894, 0.6222], ["O", 0.6535, 0.9355, 0.7979], ["O", 0.4601, 0.656, 0.7965], ["O", 0.4749, 0.4173, 0.7942], ["Si", 0.9295, 0.9532, 0.843], ["O", 0.0059, 0.8017, 0.9251], ["O", 0.8348, 0.9562, 0.7613], ["Sm", 0.034, 0.9329, 0.6734], ["O", 0.2853, 0.0971, 0.8819], ["O", 0.2585, 0.5058, 0.8747], ["Si", 0.8734, 0.6815, 0.7142], ["O", 0.1338, 0.6902, 0.8297], ["O", 0.6913, 0.106, 0.9207], ["O", 0.5297, 0.0534, 0.9648], ["O", 0.6607, 0.8999, 0.9644], ["O", 0.9188, 0.3875, 0.7414], ["Si", 0.4569, 0.3884, 0.6072], ["Sm", 0.3741, 0.7714, 0.7513], ["Si", 0.3224, 0.1848, 0.9091], ["O", 0.1699, 0.8686, 0.7858], ["Si", 0.827, 0.0071, 0.7913], ["O", 0.9103, 0.1767, 0.7945], ["O", 0.6941, 0.2848, 0.5887], ["Sm", 0.8833, 0.5789, 0.9387], ["Si", 0.1777, 0.7604, 0.6972], ["O", 0.3242, 0.6353, 0.5849], ["O", 0.1394, 0.3118, 0.5875], ["Si", 0.3458, 0.5253, 0.9546], ["O", 0.3691, 0.5653, 0.9233], ["O", 0.8478, 0.6821, 0.6817], ["O", 0.3626, 0.4562, 0.6216], ["O", 0.9283, 0.0649, 0.6577], ["Si", 0.0036, 0.8481, 0.5995], ["Sm", 0.0433, 0.3707, 0.7716], ["O", 0.4745, 0.952, 0.5859], ["O", 0.7975, 0.8253, 0.8612], ["O", 0.6879, 0.6726, 0.7738], ["O", 0.7867, 0.3941, 0.9124], ["O", 0.7405, 0.0852, 0.6939], ["O", 0.9965, 0.5189, 0.9665], ["O", 0.5719, 0.2777, 0.8246], ["O", 0.3529, 0.2296, 0.5899], ["O", 0.9989, 0.5124, 0.5892], ["Si", 0.9701, 0.4507, 0.6764], ["O", 0.1059, 0.5902, 0.6887], ["O", 0.0024, 0.098, 0.7073], ["O", 0.0858, 0.9611, 0.8473], ["O", 0.1433, 0.8401, 0.5874], ["Sm", 0.0848, 0.1647, 0.6234], ["O", 0.3415, 0.6629, 0.9683], ["O", 0.5421, 0.6071, 0.8799], ["Si", 0.5705, 0.59, 0.7972], ["O", 0.1756, 0.5319, 0.6293], ["Sm", 0.6579, 0.4539, 0.6665], ["Sm", 0.0904, 0.529, 0.8583], ["O", 0.3546, 0.3455, 0.902], ["O", 0.4822, 0.5133, 0.9675], ["O", 0.4859, 0.2064, 0.6782], ["Si", 0.2643, 0.0103, 0.7655], ["O", 0.8104, 0.6645, 0.9686], ["O", 0.276, 0.1979, 0.708], ["O", 0.0077, 0.9937, 0.5853], ["O", 0.6959, 0.1262, 0.8378], ["O", 0.6489, 0.8421, 0.5869], ["O", 0.8245, 0.1783, 0.9674], ["O", 0.1732, 0.8786, 0.9669], ["O", 0.3891, 0.0287, 0.8434], ["O", 0.6346, 0.6183, 0.828], ["O", 0.1764, 0.6221, 0.7788], ["O", 0.8596, 0.7044, 0.5875], ["O", 0.9348, 0.1037, 0.8514], ["Si", 0.5629, 0.155, 0.8455], ["O", 0.9375, 0.5025, 0.6463], ["Si", 0.5105, 0.8107, 0.8119], ["O", 0.1526, 0.0467, 0.7492], ["O", 0.816, 0.7834, 0.7262], ["Si", 0.3589, 0.2534, 0.6788], ["Si", 0.7346, 0.244, 0.8978], ["O", 0.5388, 0.7903, 0.8436], ["Si", 0.5053, 0.199, 0.9547], ["O", 0.9974, 0.3148, 0.6778], ["Si", 0.9034, 0.1379, 0.685], ["Si", 0.3801, 0.5048, 0.8933], ["Si", 0.009, 0.4668, 0.62], ["Si", 0.3344, 0.5911, 0.6157], ["O", 0.3707, 0.9769, 0.7475], ["O", 0.0144, 0.8964, 0.6299], ["O", 0.5979, 0.1989, 0.8774], ["O", 0.7791, 0.5281, 0.7294], ["Si", 0.784, 0.3773, 0.726], ["O", 0.2037, 0.881, 0.6755], ["O", 0.8864, 0.9267, 0.8117], ["O", 0.4557, 0.4273, 0.6776], ["O", 0.538, 0.512, 0.5842], ["O", 0.6524, 0.3337, 0.9675], ["O", 0.3653, 0.1796, 0.9703], ["Sm", 0.5238, 0.0626, 0.7044], ["Si", 0.4307, 0.2649, 0.8083], ["Si", 0.0884, 0.934, 0.9452], ["O", 0.2015, 0.3768, 0.966], ["O", 0.3332, 0.7996, 0.7098], ["Si", 0.6858, 0.0533, 0.9515], ["O", 0.1542, 0.2973, 0.7462], ["O", 0.8149, 0.3964, 0.6916], ["Si", 0.556, 0.8927, 0.6062], ["O", 0.5687, 0.3844, 0.6272], ["O", 0.9995, 0.9851, 0.9661], ["O", 0.3062, 0.2159, 0.8322], ["O", 0.2295, 0.1723, 0.6559], ["O", 0.6327, 0.2374, 0.731], ["Si", 0.2015, 0.7496, 0.8004], ["O", 0.9752, 0.3617, 0.8318], ["Si", 0.1455, 0.167, 0.7289], ["O", 0.3662, 0.1452, 0.7853], ["O", 0.1919, 0.0868, 0.9296], ["O", 0.8247, 0.1322, 0.5826], ["Si", 0.8683, 0.2092, 0.8463]]}, "structure_after_r2scan": {"lattice_angstrom": [[9.228, 5.328, 0.0], [-9.228, 5.328, 0.0], [0.0, 0.0, 49.497]], "sites_fractional": [["Si", 0.9992, 0.4983, 0.5558], ["Si", 0.1649, 0.8321, 0.554], ["Si", 0.0014, 0.9972, 0.5519], ["Si", 0.1599, 0.3255, 0.5555], ["Si", 0.331, 0.6554, 0.5526], ["Si", 0.337, 0.1769, 0.5564], ["Si", 0.5066, 0.4989, 0.5523], ["Si", 0.663, 0.8314, 0.5536], ["Si", 0.4925, 0.9866, 0.5532], ["Si", 0.6716, 0.3194, 0.5557], ["Si", 0.8342, 0.6674, 0.5541], ["Si", 0.8324, 0.1576, 0.5503], ["C", 0.166, 0.664, 0.5421], ["C", 0.3323, 0.0025, 0.5432], ["C", 0.1678, 0.1651, 0.5414], ["C", 0.3325, 0.4906, 0.541], ["C", 0.4957, 0.8249, 0.5399], ["C", 0.507, 0.3299, 0.5419], ["C", 0.6693, 0.6683, 0.541], ["C", 0.8336, 0.9926, 0.5397], ["C", 0.6622, 0.1555, 0.5403], ["C", 0.8316, 0.496, 0.5433], ["C", 0.0001, 0.83, 0.5399], ["C", 0.9979, 0.3327, 0.5413], ["Si", 0.166, 0.666, 0.5033], ["Si", 0.3329, 0.0013, 0.5037], ["Si", 0.1676, 0.1668, 0.5032], ["Si", 0.3328, 0.4977, 0.503], ["Si", 0.4994, 0.8317, 0.5024], ["Si", 0.5014, 0.3318, 0.5033], ["Si", 0.6675, 0.6677, 0.5028], ["Si", 0.8331, 0.9979, 0.5021], ["Si", 0.665, 0.1648, 0.5025], ["Si", 0.8326, 0.4989, 0.5037], ["Si", 0.9999, 0.8327, 0.5024], ["Si", 0.0003, 0.3343, 0.5031], ["C", 0.1667, 0.5, 0.4902], ["C", 0.3333, 0.8333, 0.4902], ["C", 0.1667, 1.0, 0.4902], ["C", 0.3333, 0.3333, 0.4902], ["C", 0.5, 0.6667, 0.4902], ["C", 0.5, 0.1667, 0.4902], ["C", 0.6667, 0.5, 0.4902], ["C", 0.8333, 0.8333, 0.4902], ["C", 0.6667, 1.0, 0.4902], ["C", 0.8333, 0.3333, 0.4902], ["C", 0.0, 0.6667, 0.4902], ["C", 0.0, 0.1667, 0.4902], ["Si", 0.1667, 0.5, 0.4519], ["Si", 0.3333, 0.8333, 0.4519], ["Si", 0.1667, 1.0, 0.4519], ["Si", 0.3333, 0.3333, 0.4519], ["Si", 0.5, 0.6667, 0.4519], ["Si", 0.5, 0.1667, 0.4519], ["Si", 0.6667, 0.5, 0.4519], ["Si", 0.8333, 0.8333, 0.4519], ["Si", 0.6667, 1.0, 0.4519], ["Si", 0.8333, 0.3333, 0.4519], ["Si", 0.0, 0.6667, 0.4519], ["Si", 0.0, 0.1667, 0.4519], ["C", 0.1667, 0.6667, 0.4392], ["C", 0.3333, 0.0, 0.4392], ["C", 0.1667, 0.1667, 0.4392], ["C", 0.3333, 0.5, 0.4392], ["C", 0.5, 0.8333, 0.4392], ["C", 0.5, 0.3333, 0.4392], ["C", 0.6667, 0.6667, 0.4392], ["C", 0.8333, 0.0, 0.4392], ["C", 0.6667, 0.1667, 0.4392], ["C", 0.8333, 0.5, 0.4392], ["C", 0.0, 0.8333, 0.4392], ["C", 0.0, 0.3333, 0.4392], ["Si", 0.1667, 0.6667, 0.401], ["Si", 0.3333, 0.0, 0.401], ["Si", 0.1667, 0.1667, 0.401], ["Si", 0.3333, 0.5, 0.401], ["Si", 0.5, 0.8333, 0.401], ["Si", 0.5, 0.3333, 0.401], ["Si", 0.6667, 0.6667, 0.401], ["Si", 0.8333, 0.0, 0.401], ["Si", 0.6667, 0.1667, 0.401], ["Si", 0.8333, 0.5, 0.401], ["Si", 0.0, 0.8333, 0.401], ["Si", 0.0, 0.3333, 0.401], ["C", 1.0, 0.5, 0.3884], ["C", 0.1667, 0.8333, 0.3884], ["C", 0.0, 0.0, 0.3884], ["C", 0.1667, 0.3333, 0.3884], ["C", 0.3333, 0.6667, 0.3884], ["C", 0.3333, 0.1667, 0.3884], ["C", 0.5, 0.5, 0.3884], ["C", 0.6667, 0.8333, 0.3884], ["C", 0.5, 1.0, 0.3884], ["C", 0.6667, 0.3333, 0.3884], ["C", 0.8333, 0.6667, 0.3884], ["C", 0.8333, 0.1667, 0.3884], ["Si", 1.0, 0.5, 0.3502], ["Si", 0.1667, 0.8333, 0.3502], ["Si", 0.0, 0.0, 0.3502], ["Si", 0.1667, 0.3333, 0.3502], ["Si", 0.3333, 0.6667, 0.3502], ["Si", 0.3333, 0.1667, 0.3502], ["Si", 0.5, 0.5, 0.3502], ["Si", 0.6667, 0.8333, 0.3502], ["Si", 0.5, 1.0, 0.3502], ["Si", 0.6667, 0.3333, 0.3502], ["Si", 0.8333, 0.6667, 0.3502], ["Si", 0.8333, 0.1667, 0.3502], ["C", 0.1667, 0.6667, 0.3374], ["C", 0.3333, 0.0, 0.3374], ["C", 0.1667, 0.1667, 0.3374], ["C", 0.3333, 0.5, 0.3374], ["C", 0.5, 0.8333, 0.3374], ["C", 0.5, 0.3333, 0.3374], ["C", 0.6667, 0.6667, 0.3374], ["C", 0.8333, 0.0, 0.3374], ["C", 0.6667, 0.1667, 0.3374], ["C", 0.8333, 0.5, 0.3374], ["C", 0.0, 0.8333, 0.3374], ["C", 0.0, 0.3333, 0.3374], ["H", 0.1667, 0.6667, 0.3158], ["H", 0.3333, 0.0, 0.3158], ["H", 0.1667, 0.1667, 0.3158], ["H", 0.3333, 0.5, 0.3158], ["H", 0.5, 0.8333, 0.3158], ["H", 0.5, 0.3333, 0.3158], ["H", 0.6667, 0.6667, 0.3158], ["H", 0.8333, 0.0, 0.3158], ["H", 0.6667, 0.1667, 0.3158], ["H", 0.8333, 0.5, 0.3158], ["H", 0.0, 0.8333, 0.3158], ["H", 0.0, 0.3333, 0.3158], ["Si", 0.0003, 0.5067, 0.9984], ["Si", 0.165, 0.8399, 0.9996], ["Si", 0.9992, 0.9977, 0.9989], ["Si", 0.1708, 0.3413, 0.9993], ["Si", 0.3322, 0.6696, 0.0006], ["Si", 0.3373, 0.1731, 0.0021], ["Si", 0.4994, 0.5074, 0.0004], ["Si", 0.6675, 0.8469, 0.9976], ["Si", 0.5017, 0.008, 0.0017], ["Si", 0.6684, 0.3408, 0.0008], ["Si", 0.8286, 0.6686, 0.9997], ["Si", 0.8374, 0.1746, 0.0005], ["C", 0.1674, 0.6731, 0.0118], ["C", 0.3345, 0.0038, 0.0132], ["C", 0.1664, 0.1697, 0.0112], ["C", 0.3335, 0.5045, 0.014], ["C", 0.5, 0.8399, 0.0117], ["C", 0.5029, 0.3419, 0.0133], ["C", 0.6648, 0.6769, 0.0116], ["C", 0.8358, 0.0055, 0.0117], ["C", 0.6686, 0.1727, 0.013], ["C", 0.8334, 0.5035, 0.0128], ["C", 0.9981, 0.8344, 0.0131], ["C", 0.0031, 0.3396, 0.0117], ["Si", 0.1662, 0.6675, 0.0503], ["Si", 0.3335, 0.9997, 0.0513], ["Si", 0.1661, 0.1671, 0.0504], ["Si", 0.333, 0.5004, 0.0512], ["Si", 0.5001, 0.8342, 0.0507], ["Si", 0.501, 0.3356, 0.0512], ["Si", 0.6662, 0.6693, 0.0503], ["Si", 0.8338, 0.0, 0.0503], ["Si", 0.6671, 0.1679, 0.0512], ["Si", 0.8333, 0.5003, 0.0507], ["Si", 0.9994, 0.8329, 0.0507], ["Si", 0.0008, 0.3346, 0.0504], ["C", 0.1667, 0.5, 0.0635], ["C", 0.3333, 0.8333, 0.0635], ["C", 0.1667, 1.0, 0.0635], ["C", 0.3333, 0.3333, 0.0635], ["C", 0.5, 0.6667, 0.0635], ["C", 0.5, 0.1667, 0.0635], ["C", 0.6667, 0.5, 0.0635], ["C", 0.8333, 0.8333, 0.0635], ["C", 0.6667, 1.0, 0.0635], ["C", 0.8333, 0.3333, 0.0635], ["C", 0.0, 0.6667, 0.0635], ["C", 0.0, 0.1667, 0.0635], ["Si", 0.1667, 0.5, 0.1017], ["Si", 0.3333, 0.8333, 0.1017], ["Si", 0.1667, 1.0, 0.1017], ["Si", 0.3333, 0.3333, 0.1017], ["Si", 0.5, 0.6667, 0.1017], ["Si", 0.5, 0.1667, 0.1017], ["Si", 0.6667, 0.5, 0.1017], ["Si", 0.8333, 0.8333, 0.1017], ["Si", 0.6667, 1.0, 0.1017], ["Si", 0.8333, 0.3333, 0.1017], ["Si", 0.0, 0.6667, 0.1017], ["Si", 0.0, 0.1667, 0.1017], ["C", 0.1667, 0.6667, 0.1145], ["C", 0.3333, 0.0, 0.1145], ["C", 0.1667, 0.1667, 0.1145], ["C", 0.3333, 0.5, 0.1145], ["C", 0.5, 0.8333, 0.1145], ["C", 0.5, 0.3333, 0.1145], ["C", 0.6667, 0.6667, 0.1145], ["C", 0.8333, 0.0, 0.1145], ["C", 0.6667, 0.1667, 0.1145], ["C", 0.8333, 0.5, 0.1145], ["C", 0.0, 0.8333, 0.1145], ["C", 0.0, 0.3333, 0.1145], ["Si", 0.1667, 0.6667, 0.1526], ["Si", 0.3333, 0.0, 0.1526], ["Si", 0.1667, 0.1667, 0.1526], ["Si", 0.3333, 0.5, 0.1526], ["Si", 0.5, 0.8333, 0.1526], ["Si", 0.5, 0.3333, 0.1526], ["Si", 0.6667, 0.6667, 0.1526], ["Si", 0.8333, 0.0, 0.1526], ["Si", 0.6667, 0.1667, 0.1526], ["Si", 0.8333, 0.5, 0.1526], ["Si", 0.0, 0.8333, 0.1526], ["Si", 0.0, 0.3333, 0.1526], ["C", 1.0, 0.5, 0.1652], ["C", 0.1667, 0.8333, 0.1652], ["C", 0.0, 0.0, 0.1652], ["C", 0.1667, 0.3333, 0.1652], ["C", 0.3333, 0.6667, 0.1652], ["C", 0.3333, 0.1667, 0.1652], ["C", 0.5, 0.5, 0.1652], ["C", 0.6667, 0.8333, 0.1652], ["C", 0.5, 1.0, 0.1652], ["C", 0.6667, 0.3333, 0.1652], ["C", 0.8333, 0.6667, 0.1652], ["C", 0.8333, 0.1667, 0.1652], ["Si", 1.0, 0.5, 0.2035], ["Si", 0.1667, 0.8333, 0.2035], ["Si", 0.0, 0.0, 0.2035], ["Si", 0.1667, 0.3333, 0.2035], ["Si", 0.3333, 0.6667, 0.2035], ["Si", 0.3333, 0.1667, 0.2035], ["Si", 0.5, 0.5, 0.2035], ["Si", 0.6667, 0.8333, 0.2035], ["Si", 0.5, 1.0, 0.2035], ["Si", 0.6667, 0.3333, 0.2035], ["Si", 0.8333, 0.6667, 0.2035], ["Si", 0.8333, 0.1667, 0.2035], ["C", 0.1667, 0.6667, 0.2162], ["C", 0.3333, 0.0, 0.2162], ["C", 0.1667, 0.1667, 0.2162], ["C", 0.3333, 0.5, 0.2162], ["C", 0.5, 0.8333, 0.2162], ["C", 0.5, 0.3333, 0.2162], ["C", 0.6667, 0.6667, 0.2162], ["C", 0.8333, 0.0, 0.2162], ["C", 0.6667, 0.1667, 0.2162], ["C", 0.8333, 0.5, 0.2162], ["C", 0.0, 0.8333, 0.2162], ["C", 0.0, 0.3333, 0.2162], ["H", 0.1667, 0.6667, 0.2378], ["H", 0.3333, 0.0, 0.2378], ["H", 0.1667, 0.1667, 0.2378], ["H", 0.3333, 0.5, 0.2378], ["H", 0.5, 0.8333, 0.2378], ["H", 0.5, 0.3333, 0.2378], ["H", 0.6667, 0.6667, 0.2378], ["H", 0.8333, 0.0, 0.2378], ["H", 0.6667, 0.1667, 0.2378], ["H", 0.8333, 0.5, 0.2378], ["H", 0.0, 0.8333, 0.2378], ["H", 0.0, 0.3333, 0.2378], ["Si", 0.7123, 0.749, 0.7523], ["O", 0.042, 0.6938, 0.7225], ["Si", 0.2484, 0.0267, 0.851], ["O", 0.86, 0.2145, 0.8729], ["O", 0.6518, 0.0422, 0.6228], ["O", 0.4542, 0.7522, 0.6264], ["Si", 0.7538, 0.186, 0.6046], ["Si", 0.6174, 0.6595, 0.8558], ["O", 0.5644, 0.7293, 0.7411], ["O", 0.4697, 0.1862, 0.9229], ["O", 0.3512, 0.7777, 0.8082], ["O", 0.9073, 0.2783, 0.6211], ["O", 0.6157, 0.8664, 0.7977], ["O", 0.4355, 0.5944, 0.7995], ["O", 0.464, 0.3668, 0.794], ["Si", 0.9155, 0.8979, 0.8448], ["O", 0.9971, 0.7881, 0.925], ["O", 0.8153, 0.9138, 0.7643], ["Sm", 0.0283, 0.9036, 0.6752], ["O", 0.2766, 0.0681, 0.8823], ["O", 0.2403, 0.4728, 0.8748], ["Si", 0.8702, 0.6392, 0.7174], ["O", 0.0897, 0.6318, 0.8311], ["O", 0.6955, 0.0922, 0.9201], ["O", 0.53, 0.0454, 0.9644], ["O", 0.6611, 0.8914, 0.9643], ["O", 0.8871, 0.3305, 0.7442], ["Si", 0.4516, 0.3825, 0.6073], ["Sm", 0.3668, 0.7209, 0.7545], ["Si", 0.3145, 0.1598, 0.9091], ["O", 0.1511, 0.8167, 0.787], ["Si", 0.7908, 0.9361, 0.7951], ["O", 0.8661, 0.1036, 0.8036], ["O", 0.6925, 0.2814, 0.5887], ["Sm", 0.8745, 0.5578, 0.9364], ["Si", 0.1687, 0.7106, 0.7005], ["O", 0.3221, 0.6317, 0.585], ["O", 0.1368, 0.3071, 0.5874], ["Si", 0.3403, 0.5148, 0.9547], ["O", 0.3565, 0.5428, 0.923], ["O", 0.8483, 0.6529, 0.6851], ["O", 0.3594, 0.4531, 0.6217], ["O", 0.9033, 0.0215, 0.659], ["Si", 0.0017, 0.8386, 0.5993], ["Sm", 0.0111, 0.319, 0.7774], ["O", 0.4733, 0.9493, 0.5858], ["O", 0.7873, 0.7693, 0.8635], ["O", 0.6751, 0.6283, 0.7768], ["O", 0.8263, 0.381, 0.9042], ["O", 0.7186, 0.0473, 0.6945], ["O", 0.9949, 0.5107, 0.9662], ["O", 0.5562, 0.2243, 0.8233], ["O", 0.3512, 0.2259, 0.5895], ["O", 0.9938, 0.5049, 0.5895], ["Si", 0.9525, 0.4113, 0.6764], ["O", 0.0942, 0.549, 0.6875], ["O", 0.9779, 0.0581, 0.7089], ["O", 0.0749, 0.9116, 0.848], ["O", 0.142, 0.8341, 0.5869], ["Sm", 0.067, 0.1511, 0.6248], ["O", 0.3394, 0.6553, 0.9678], ["O", 0.5266, 0.5627, 0.8815], ["Si", 0.5542, 0.5376, 0.7993], ["O", 0.1714, 0.5288, 0.6292], ["Sm", 0.6397, 0.4271, 0.6694], ["Sm", 0.0395, 0.4663, 0.8628], ["O", 0.3347, 0.3151, 0.9026], ["O", 0.4786, 0.5058, 0.9673], ["O", 0.4616, 0.1765, 0.6787], ["Si", 0.2399, 0.9551, 0.766], ["O", 0.8076, 0.6529, 0.9681], ["O", 0.2493, 0.1579, 0.7098], ["O", 0.0049, 0.9853, 0.5857], ["O", 0.674, 0.069, 0.8371], ["O", 0.6456, 0.8376, 0.5869], ["O", 0.8223, 0.1708, 0.9673], ["O", 0.1681, 0.866, 0.967], ["O", 0.3761, 0.9835, 0.8454], ["O", 0.6163, 0.5626, 0.8302], ["O", 0.1527, 0.5691, 0.781], ["O", 0.857, 0.6976, 0.5871], ["O", 0.9232, 0.05, 0.851], ["Si", 0.551, 0.1084, 0.8455], ["O", 0.9229, 0.4742, 0.6471], ["Si", 0.4808, 0.7481, 0.8151], ["O", 0.1277, 0.99, 0.7492], ["O", 0.8263, 0.7473, 0.7313], ["Si", 0.3367, 0.2246, 0.6813], ["Si", 0.7432, 0.2147, 0.894], ["O", 0.5313, 0.7437, 0.8457], ["Si", 0.5032, 0.188, 0.9542], ["O", 0.9772, 0.2729, 0.6766], ["Si", 0.8803, 0.0967, 0.6859], ["Si", 0.3607, 0.473, 0.8937], ["Si", 0.0042, 0.4571, 0.6201], ["Si", 0.331, 0.5877, 0.6159], ["O", 0.346, 0.9229, 0.7476], ["O", 0.0123, 0.877, 0.6302], ["O", 0.5967, 0.1705, 0.8765], ["O", 0.7595, 0.4824, 0.7303], ["Si", 0.7606, 0.3291, 0.727], ["O", 0.208, 0.8509, 0.6824], ["O", 0.8537, 0.8559, 0.8141], ["O", 0.4312, 0.3981, 0.6811], ["O", 0.5353, 0.5067, 0.5845], ["O", 0.651, 0.3261, 0.9662], ["O", 0.3657, 0.1725, 0.9698], ["Sm", 0.4873, 0.0109, 0.7036], ["Si", 0.4145, 0.2125, 0.8078], ["Si", 0.0799, 0.9173, 0.9458], ["O", 0.1964, 0.3681, 0.9663], ["O", 0.3203, 0.7348, 0.7121], ["Si", 0.6868, 0.0435, 0.9512], ["O", 0.1216, 0.2374, 0.7511], ["O", 0.8015, 0.3566, 0.6929], ["Si", 0.5532, 0.8887, 0.6062], ["O", 0.5584, 0.3738, 0.628], ["O", 0.9941, 0.9744, 0.9661], ["O", 0.2906, 0.1662, 0.8316], ["O", 0.2114, 0.1483, 0.6577], ["O", 0.6045, 0.1943, 0.7305], ["Si", 0.1705, 0.6923, 0.8031], ["O", 0.9668, 0.3181, 0.8287], ["Si", 0.1178, 0.1173, 0.7314], ["O", 0.3448, 0.0938, 0.7847], ["O", 0.1878, 0.0663, 0.9301], ["O", 0.8179, 0.1248, 0.5822], ["Si", 0.8562, 0.1498, 0.8389]]}, "definitions": "The barrier for holes is the channel's valence edge less the insulator's, and that for electrons is the insulator's conduction edge less the channel's. By our own rule, the glass's valence edge passes over one filled level for every 20 anions, which in oxides usually puts it 0.2 to 0.7 eV under the highest, and with nitrogen can put it further. Its conduction edge passes over up to as many empty levels that are spread over fewer than ten atoms.", "run_times": ["r²SCAN and HSE06 on the channel's crystal in our DFT code (8 atoms): 8 s on 16 vCPUs (Intel Xeon).", "melt, quench and vibrations of the glass with PET-MAD, 6 runs (116 atoms): 2,537 to 2,732 s each on 4 vCPUs (AMD EPYC).", "r²SCAN relaxation of the glass in our DFT code, 6 runs (116 atoms): 136 to 487 s each on 16 vCPUs (AMD EPYC, Intel Xeon).", "levels of the glass in our DFT code, once with HSE06 and twice with dielectric-dependent PBE0, 6 runs (116 atoms): 236 to 790 s each on 16 vCPUs (AMD EPYC, Intel Xeon).", "melt and quench of the insulator on the channel with PET-MAD, 10 runs (296 atoms): 778 to 2,028 s each on 16 vCPUs (AMD EPYC, Intel Xeon).", "r²SCAN relaxation of the stack in our DFT code, 10 runs (392 atoms): 199 to 335 s each on 16 vCPUs (AMD EPYC, Intel Xeon)."]}